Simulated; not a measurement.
{"formula": "Ba5In4Te4S7", "space_group": "Imm2", "property": "an insulator's quasiparticle gap, as photoemission measures it", "method": {"name": "G₀W₀, starting from the crystal as relaxed in r²SCAN+rVV10", "program": "dft", "settings": {"start": "HSE06"}, "as_run": ["G₀W₀ from HSE06, by the DFT code, on the structure that r²SCAN+rVV10 relaxed in the DFT code, with the screening's full dependence on frequency and without spin–orbit coupling or phonons."], "by_quantity": ["band gap, least direct gap: G₀W₀ from HSE06"], "in_general": "One step of many-body perturbation theory corrects a starting functional's band edges for screened exchange and correlation. Excitons, phonons and spin–orbit coupling, which usually lower absorption edges, are left out. Started from r²SCAN it averaged 0.1 eV above 24 simple solids' measured gaps, and started from HSE06 0.3, scattering by 0.2. From r²SCAN, shallow filled d levels left gaps too narrow, by 1.4 eV in CuCl and 0.5 in ZnO, probably partly because our basis is incomplete. The DFT code calculates the quasiparticle levels. Our own scripts extrapolate them in plane waves and k-points, interpolate the corrections onto the crystal's denser bands, and for heavy atoms may estimate spin–orbit coupling from its effect in r²SCAN."}, "notes": ["G₀W₀ from HSE06, by the DFT code, on the structure that r²SCAN+rVV10 relaxed in the DFT code, with the screening's full dependence on frequency and without spin–orbit coupling or phonons."], "caution": "Some of these results are doubtful; see the notes after them.", "structure": {"cell": {"a": 4.391, "b": 39.104, "c": 7.361}, "sites": [["Ba", "2a", 0, 0, 0], ["Ba", "4d", 0, 0.1134, 0.1506], ["Ba", "4d", 0, 0.1846, 0.6505], ["In", "4d", 0, 0.302, 0.6298], ["In", "4d", 0, 0.4458, 0.0092], ["Te", "4d", 0, 0.0893, 0.6524], ["Te", "4d", 0, 0.2407, 0.0633], ["S", "2b", 0, 0.5, 0.1831], ["S", "4d", 0, 0.3418, 0.8835], ["S", "4d", 0, 0.3474, 0.3977], ["S", "4d", 0, 0.4476, 0.6744]], "relaxed_in": "r²SCAN+rVV10", "starting_structure": "a measured one from the Crystallography Open Database"}, "values": {"band_gap_by_G₀W₀_from_HSE06_in_eV": 2.69, "least_direct_gap_by_G₀W₀_from_HSE06_in_eV": 2.69, "excess_of_the_least_direct_gap_over_the_band_gap_by_G₀W₀_from_HSE06_in_eV": 0}, "notes_on_the_results": {"notes": ["Band gap by G₀W₀: 2.69 eV, direct, at Γ.", "In HSE06, G₀W₀'s two edge states lie 2.06 eV apart. With bare exact exchange in place of HSE06's exchange and correlation they would lie 7.3 eV apart, so screening takes back 4.6 eV. The quasiparticles' weights Z are 0.79 at the top and 0.81 at the bottom.", "Convergence: 15 k-points, with the screening and the empty bands cut off at 100 eV, give an unconverged 2.61 eV. Extrapolating the mesh, from 9 and 15 points, changes that by +0.03 eV. Extrapolating the basis, by runs with harder PAW files and cutoffs of up to 260 eV on a coarser mesh, from r²SCAN, and by a remainder that is fitted to higher cutoffs in small cells, changes it by +0.04 eV. An edge lies between the mesh's points, where the correction is interpolated. The numerical error is about ±0.06 eV, mostly from the basis.", "Spin–orbit coupling narrows r²SCAN's gap by 0.07 eV."], "on_the_method": {"caveats": ["An edge lies between the mesh's points, where the correction is interpolated. The numerical error is about ±0.06 eV, mostly from the basis."], "uncertainty_of_the_calculation": {"band gap": "0.06 eV"}}}, "run_times": {"this_calculation": ["G₀W₀@HSE06 quasiparticle energies with their ground state (20 atoms, 9 k-points, 1,539 bands, 100 eV screening cutoff): 2.0 min on 16 vCPUs (AMD EPYC).", "G₀W₀@HSE06 quasiparticle energies with their ground state (20 atoms, 15 k-points, 1,539 bands, 100 eV screening cutoff): 2.2 min on 60 vCPUs (AMD EPYC).", "G₀W₀@r²SCAN quasiparticle energies with their ground state (20 atoms, 3 k-points, 1,539 bands, 100 eV screening cutoff): 1.9 min on 4 vCPUs (Intel Xeon).", "G₀W₀@r²SCAN quasiparticle energies with their ground state, 2 runs (20 atoms, 3 k-points): 78 s (1,664 bands, 105 eV screening cutoff) and 8.9 min (3,162 bands, 165 eV screening cutoff) on 16 vCPUs (AMD EPYC).", "G₀W₀@r²SCAN quasiparticle energies with their ground state (20 atoms, 3 k-points, 6,136 bands, 260 eV screening cutoff): 6.2 min on 60 vCPUs (AMD EPYC).", "r²SCAN+rVV10 single point with band energies (20 atoms, 36 k-points, bands at 5 k-points): 13 s on 16 vCPUs (AMD EPYC).", "r²SCAN single point (20 atoms, 36 k-points): 30 s on 4 vCPUs (AMD EPYC).", "r²SCAN single point (20 atoms, 80 k-points): 15 s on 16 vCPUs (AMD EPYC).", "r²SCAN single point with band energies (20 atoms, 36 k-points, bands at 38 k-points): 33 s on 16 vCPUs (AMD EPYC).", "r²SCAN single point with band energies, 2 runs (20 atoms, 36 k-points): 46 s (bands at 8 k-points) and 62 s (bands at 1 k-point) on 4 vCPUs.", "r²SCAN+SOC single point with band energies (20 atoms, 36 k-points, with a search for the band edges over many further k-points): 48 s on 16 vCPUs (AMD EPYC).", "Together these used 12 vCPU-hours."]}}